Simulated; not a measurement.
{"formula": "Zr5Al2Sn", "space_group": "I4/mcm", "property": "orbital make-up of the electronic states", "method": {"name": "r²SCAN, with Löwdin's projections of the states", "program": "our DFT code", "known_error": "In our tests on 61 crystals, our DFT code and VASP agreed within 0.05 eV on a centre and 1 point on a share nine times in ten, but another choice of orbitals often changes a share by 10 to 60% of itself, and typically moves a centre by 0.1 eV, or by 0.3 for an early metal's d and 0.7 for a metal's p."}, "notes": ["Our DFT code projects the states on free atoms' orbitals, made orthogonal by Löwdin's method, and our own script averages over energy, so counts and shares are approximate.", "A shell's centre is the mean energy of the middle 80% of its filled states, over all its element's atoms, and its marks are the means around their 10% and 90% points. Its count includes its share of the bonds, so a formally empty shell has one too.", "Energies are from the Fermi level, and states are counted down to −17 eV. A shell may have gaps between its marks, so its centre is a mean and needn't be a level. Weight in a distant band can pull a mark far out, and the centre too.", "Densities of states are of both spins, and are converged to about 5%, except beside narrow peaks and in dips. Those at the Fermi level are averaged over about 0.1 eV, so beside a steep edge they take in its tail.", "The rest of the states lies in shells that aren't named, such as most elements' outer s, or in no orbital, as between the atoms. Most metals' empty p shells aren't projected on, so their neighbours' counts and shares take in part of that weight.", "These states are calculated without spin–orbit coupling, which would split Sn 5p.", "The remaining notes are on the crystal's structure and ground state.", "r²SCAN can give a metal moments that are too large, or that the real one lacks, and can choose the wrong order."], "caution": "The crystal's structure or ground state is in some doubt; see the notes after the results.", "structure": {"cell": {"a": 7.416, "c": 12.484}, "sites": [["Zr", "4c", 0, 0, 0], ["Zr", "16l", 0.1606, 0.6606, 0.1512], ["Al", "8h", 0.3678, 0.8678, 0], ["Sn", "4a", 0, 0, 0.25]], "relaxed_in": "r²SCAN", "starting_structure": "a calculated one from the Alexandria database"}, "values": {"filled_shells": {"Zr 4d": {"electrons_per_atom": 3.1, "centre_eV": -1.35, "lower_mark_eV": -4.0, "upper_mark_eV": -0.3}, "Al 3p": {"electrons_per_atom": 2.3, "centre_eV": -1.93, "lower_mark_eV": -4.6, "upper_mark_eV": -0.6}, "Sn 5s": {"electrons_per_atom": 1.3, "centre_eV": -7.87, "lower_mark_eV": -8.4, "upper_mark_eV": -5.6}, "Sn 5p": {"electrons_per_atom": 3.1, "centre_eV": -2.54, "lower_mark_eV": -4.0, "upper_mark_eV": -1.1}}, "states_at_the_fermi_level_per_eV_per_atom": 0.72, "mean_states_per_eV_per_atom_in_ranges_from_the_fermi_level": {"−1.5 to 0 eV": 1.12, "−0.3 to 0 eV": 0.94, "0 to 0.3 eV": 0.8, "0 to 1.5 eV": 0.59}, "shares_at_the_fermi_level_percent": {"Zr 4d": 84, "Al 3p": 8, "Sn 5p": 2, "the rest": 6}, "states_at_the_fermi_level_per_eV_per_atom_of_its_element": {"Zr 4d": 0.98, "Al 3p": 0.22, "Sn 5s": 0.008, "Sn 5p": 0.12}}, "ground_state": {"method": "r²SCAN", "program": "our DFT code", "energy_above_hull_meV_per_atom": 50, "magnetic_order": "ferromagnetic", "kind_of_order_is_decided_in_this_method": false}, "notes_on_the_results": {"notes": ["Within 1.5 eV of the Fermi level the density of states, per eV and atom and averaged over about 0.1 eV, is highest (1.39) at −1.30 eV. It stays above half of that from −1.63 to +0.58 eV, which reaches beyond those 1.5 eV. Within 1.5 eV of the Fermi level it is lowest (0.36) at +1.20 eV.", "The remaining notes are on the crystal's structure and ground state.", "The magnetic order is undecided, since the lowest states are too close to rank with confidence.", "In its magnetic order, a distortion strains the crystal by up to 0.3% and shifts atoms by up to 0.09 Å, which is averaged out in the structure that is given."]}, "run_times": {"this_property": ["Our DFT code, r²SCAN single point with density of states (16 atoms, 6×6×6 k-mesh, 11×11×11 k-mesh for the density of states, spin-polarised): 3.4 min on 16 vCPUs (AMD EPYC)."]}}